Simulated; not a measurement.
{"formula": "HfZr2Ni4Bi4", "space_group": "I-42m", "property": "dielectric response", "method": {"name": "r²SCAN perturbation theory, at 0 K", "program": "dft", "known_error": "In our tests of r²SCAN on salts of Pb or Bi, without spin–orbit coupling, the static permittivity was typically 17% from the measured one and up to 68% (12 crystals), and the electronic permittivity was typically 26% too low where it was over 10 (6 crystals)."}, "notes": ["The indices and the reflectance, at normal incidence, hold well below the gap and above the vibrations, and the polarisability is by Clausius and Mossotti's relation. A single permittivity is a mean over directions, and the single index and the reflectance follow from the mean electronic permittivity. The principal indices are listed lowest first, and the birefringence is their spread.", "Tensors have x along a and y in the plane of a and b, and a Born tensor is that of the atom at its site's listed position, with a row for each direction of the field. An element's sites are numbered in the structure's order.", "The listed frequencies are harmonic, at Γ and transverse, with each degenerate set given once. Stability away from Γ wasn't calculated.", "The static permittivity is for a cell that keeps its shape, so it leaves out any part from a piezoelectric strain.", "The remaining notes are on the crystal's structure and ground state.", "Without spin–orbit coupling, the gap in r²SCAN of a compound of Pb, Bi or Po can be far wider than the real one, as it is in PbTe and Bi₂Te₃."], "caution": "Some of these results are doubtful; see the notes after them.", "structure": {"cell": {"a": 6.195, "c": 12.219}, "sites": [["Hf", "2a", 0, 0, 0], ["Zr", "4d", 0, 0.5, 0.25], ["Ni", "8i", 0.2337, 0.2337, 0.1295], ["Bi", "4c", 0, 0.5, 0], ["Bi", "4e", 0, 0, 0.268]], "relaxed_in": "r²SCAN", "starting_structure": "a calculated one from the Open Quantum Materials Database"}, "values": {"static_permittivity": 24.5, "electronic_permittivity": 20.4, "ionic_permittivity": 4.08, "refractive_index": 4.52, "principal_refractive_indices": [4.484, 4.538, 4.538], "birefringence": 0.054, "reflectance_below_the_gap": 0.407, "electronic_polarisability_Å3_per_formula_unit": 48.5, "static_permittivity_tensor": [[24.8, 0, 0], [0, 24.8, 0], [0, 0, 24.0]], "electronic_permittivity_tensor": [[20.6, 0, 0], [0, 20.6, 0], [0, 0, 20.1]], "born_charges_e": [{"site": "Hf", "mean": 2.88, "tensor": [[3.2, 0, 0], [0, 3.2, 0], [0, 0, 2.26]]}, {"site": "Zr", "mean": 2.43, "tensor": [[2.34, 0.42, 0], [-0.42, 2.34, 0], [0, 0, 2.6]]}, {"site": "Ni", "mean": -3.04, "tensor": [[-3.06, 0.29, 0.05], [0.29, -3.06, 0.05], [-0.43, -0.43, -3.0]]}, {"site": "Bi1", "mean": 0.93, "tensor": [[1.45, 0, 0], [0, 0.57, 0], [0, 0, 0.76]]}, {"site": "Bi2", "mean": 1.28, "tensor": [[1.17, 0.07, 0], [0.07, 1.17, 0], [0, 0, 1.52]]}], "infrared_active_frequencies_cm-1": [73, 84, 86, 93, 123, 139, 162, 175, 189, 206, 207, 214, 216, 220], "permittivity_that_each_adds": [0.0, 0.0, 0.03, 0.02, 0.0, 0.21, 0.07, 0.06, 0.16, 0.01, 0.33, 0.01, 2.36, 0.81], "other_optical_frequencies_cm-1": [83, 117, 173, 193, 204, 208, 218], "highest_polar_longitudinal_frequency_cm-1": 236}, "ground_state": {"method": "r²SCAN", "program": "dft", "energy_above_hull_meV_per_atom": 0, "magnetic_order": "none"}, "notes_on_the_results": {"notes": ["The k-mesh may be coarse for the vibrations. It wasn't refined further, since a small error in their forces would change the static permittivity by under 4%.", "The least direct gap is only 1.04 eV in r²SCAN, whose gaps are usually too narrow, and spin–orbit coupling is left out, so the electronic permittivity and the figures that follow from it may be far off.", "Of the 4.08 that the ions add to the mean permittivity, 2.36 comes from the vibration at 216 cm⁻¹ (kinetic energy 71% Ni and 24% Zr), 0.81 from that at 220 cm⁻¹ (49% Ni and 44% Zr) and 0.33 from that at 207 cm⁻¹ (95% Ni). The lowest vibration that adds 0.1 or more is at 139 cm⁻¹ (44% Hf, 27% Bi and 22% Ni), and adds 0.21. The polar vibrations' mean frequency, weighted by what each adds and taken over inverse squares, is 205 cm⁻¹. That leaves out those under 139 cm⁻¹, which together add only 0.05.", "The lowest optical vibration's kinetic energy is 89% Bi, and the highest one's 49% Ni and 44% Zr."]}, "run_times": {"this_property": ["r²SCAN DFPT Γ-point phonons, permittivity and Born charges with their ground state (11 atoms, 5×5×5 k-mesh, 7×7×7 k-mesh for the density and further k-points of its own for the field's response): 3.7 min on 16 vCPUs (Intel Xeon)."]}}